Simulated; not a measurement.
{"formula": "LuYCr2O8", "space_group": "F222", "property": "relaxed structure and formation energy", "method": {"name": "r²SCAN+U (U = 1 eV on Cr)", "program": "dft", "known_error": "On oxides and halides with a U in our tests, it missed measured formation enthalpies by 0.03 eV per atom and volumes by 1% on average. Its competing phases and elements may have used any of our builds. Put on one zero, their energies agreed within 0.13 meV per atom in nine of ten, but about one magnetic run in fifty ended in another state."}, "notes": ["A learned potential took the relaxation's first steps, and DFT finished it. No distortion of lower symmetry was looked for, except any that an order of spins or orbitals brings, so the crystal may be unstable against one.", "The hull is built from a list of measured and predicted phases of these elements, in the same method. Most of those were relaxed by a learned potential and then loosely by DFT, which in a few left the potential's cell as it was.", "The energies of the metals with a U, and of O₂, F₂ and Cl₂, each have a shift that is fitted to measured formation enthalpies.", "A label such as Cr1 counts that element's sites, in the structure's order.", "Our list of phases has no other structure of this formula, so none was compared.", "r²SCAN+U can choose the wrong magnetic order, or give one to a crystal that really has none.", "With a U, an order of the d orbitals can distort a crystal far more than it really does."], "caution": "Some of these results are doubtful; see the notes after them.", "structure": {"cell": {"a": 6.208, "b": 9.961, "c": 10.003}, "sites": [["Lu", "4a", 0, 0, 0], ["Y", "4d", 0.25, 0.25, 0.75], ["Cr", "4b", 0, 0, 0.5], ["Cr", "4c", 0.25, 0.25, 0.25], ["O", "16k", 0.077, 0.1592, 0.155], ["O", "16k", 0.1765, 0.0939, 0.5887]], "relaxed_in": "r²SCAN+U (U = 1 eV on Cr)", "before_relaxation": {"source": "a calculated one from the Materials Project", "space_group": "I-4m2", "cell": {"a": 7.155, "c": 6.259}, "sites": [["Lu", "2a", 0, 0, 0], ["Y", "2c", 0, 0.5, 0.25], ["Cr", "2b", 0, 0, 0.5], ["Cr", "2d", 0, 0.5, 0.75], ["O", "8i", 0.1828, 0, 0.6788], ["O", "8i", 0.3127, 0, 0.076]]}}, "values": {"formation_energy_eV_per_atom": -2.769, "energy_above_hull_meV_per_atom": 6, "band_gap_eV": 0.36, "gap_is_direct": false, "least_direct_gap_eV": 0.61, "density_g_per_cm3": 5.32, "volume_Å3_per_atom": 12.89, "magnetic_order": "ferromagnetic", "kind_of_order_is_decided_in_this_method": false, "net_moment_μB_per_formula_unit": 2.0, "dimensions_of_bonding": 3, "is_polar": false, "nearest_neighbours_Å": {"Cr–O": 1.69, "Lu–O": 2.27, "Y–O": 2.29}, "neighbours": {"Lu": "8 O (4 at 2.27 and 4 at 2.39 Å)", "Y": "8 O (4 at 2.29 and 4 at 2.42 Å)", "Cr1": "4 O at 1.69 Å [CrO₄ tetrahedron, angles 99 to 117°]", "Cr2": "4 O at 1.70 Å [CrO₄ tetrahedron, angles 101 to 115°]", "O1": "1 Cr at 1.70 Å, 1 Lu at 2.27 Å and 1 Y at 2.42 Å", "O2": "1 Cr at 1.69 Å, 1 Y at 2.29 Å and 1 Lu at 2.39 Å"}, "shortest_distances_of_other_pairs_Å": {"Lu–Cr": 3.1, "Y–Cr": 3.1, "Lu–Y": 3.86, "Cr–Cr": 3.86}, "lowest_mixture_of_other_formulas": [{"formula": "Y2Cr3O12", "space_group": "Pba2", "share_of_atoms": 0.472, "formation_energy_eV_per_atom": -2.413, "structure_is_by_analogy": true}, {"formula": "LuCrO3", "space_group": "Pnma", "share_of_atoms": 0.185, "formation_energy_eV_per_atom": -3.195, "structure_is_from": "the Materials Project"}, {"formula": "Lu5Cr2O12", "space_group": "C2", "share_of_atoms": 0.176, "formation_energy_eV_per_atom": -3.289, "structure_is_by_analogy": true}, {"formula": "YCrO4", "space_group": "I4_1/amd", "share_of_atoms": 0.167, "formation_energy_eV_per_atom": -2.792, "structure_is_from": "the Materials Project"}], "energy_above_that_mixture_meV_per_atom": 6}, "notes_on_the_results": {"notes": ["Opposed spins lay about as low or lower in the rougher runs, and that order may not have been relaxed in the structure by which parallel spins then gained, so the kind of order isn't decided.", "The crystal's structure is within 0.1 Å of space group I-4m2.", "The crystal's relaxation began in space group I-4m2 with 12 atoms in the primitive cell, and didn't keep that symmetry.", "Through its 8 O, Lu shares edges with 4 Y and 2 Cr, and corners with 4 Cr. Through its 8 O, Y shares edges with 4 Lu and 2 Cr, and corners with 4 Cr. Through its 4 O, Cr1 shares edges with 2 Lu, and corners with 4 Y. Through its 4 O, Cr2 shares edges with 2 Y, and corners with 4 Lu.", "The formation energy is relative to hcp Lu (ferromagnetic in r²SCAN, unlike the real metal; the moments lower that metal by about 25 meV per Lu atom), hcp Y (ferromagnetic in r²SCAN, unlike the real metal; the moments lower that metal by about 40 meV per Y atom), Cr's fitted energy and O₂'s fitted energy.", "Occupations of the d shells' natural orbitals, out of 1 for each spin, with U = 1 eV on Cr: Cr1, majority 0.95, 0.45, 0.43, 0.40, 0.39 and minority 0.38, 0.37, 0.35, 0.32, 0.25; Cr2, majority 0.95, 0.45, 0.42, 0.41, 0.38 and minority 0.38, 0.36 × 2, 0.32, 0.25.", "The electrons with a U may settle in several states, and this is the lowest that a search found in this cell. The orbitals with a U have less symmetry than the starting structure, and the atoms were free to follow.", "The band gap is indirect, from a point near k = (0.43, 1, 0) to a point near k = (0, 0.44, 0). Both edges of the gap belong to the majority spin. The least direct gap within one spin lies at a point near k = (0.23, 0.69, 0). Here k is in the reciprocal axes of the conventional cell.", "In our tests on oxides of tetravalent or pentavalent Cr, so narrow a gap in r²SCAN with a U was typically a quarter of HSE06's. So it may be several times too narrow, though the only one that we could set against measurement was too wide."]}, "run_times": {"relaxation_and_ground_state": ["r²SCAN+U single point, 27 runs: from 10 s (12 atoms, 72 k-points, light settings) to 44 s (12 atoms, 72 k-points, spin-polarised, light settings) on 4 vCPUs, summing to 9.8 min.", "r²SCAN+U single point, 19 runs (spin-polarised): from 11 s to 81 s (both of those: 24 atoms, 48 k-points, light settings) on 16 vCPUs, summing to 8.2 min.", "r²SCAN+U search for the lowest filling of the orbitals, 3 runs (spin-polarised, light settings): from 52 s (24 atoms, 10 k-points) to 85 s (12 atoms, 3×3×3 k-mesh) on 4 vCPUs (AMD EPYC), summing to 3.6 min.", "r²SCAN+U relaxation, 6 runs (spin-polarised): from 13 s (12 atoms, 5×5×5 k-mesh, 6 steps) to 1.9 min (24 atoms, 75 k-points, 9 steps) on 16 vCPUs, summing to 5.3 min.", "r²SCAN+U single point with band energies, 3 runs (12 atoms, 256 k-points, spin-polarised): from 18 s (bands at 17 k-points) to 44 s (bands at 243 k-points) on 16 vCPUs, summing to 87 s.", "Together these used 4.9 vCPU-hours."]}}